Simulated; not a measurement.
{"formula": "CsYCdSe3", "space_group": "Cmcm", "property": "large polarons", "method": {"name": "r²SCAN+rVV10, by Fröhlich's model and Feynman's solution of it, from the band masses, the Born charges and the vibrations at Γ, with the response to a field in r²SCAN", "program": "dft", "known_error": "In our tests on six simple semiconductors and halides, the electrons' coupling lay within 20% of the value that follows from measurements in five (listed by Devreese, arXiv:cond-mat/0004497) and was half of it in CuCl (whose measured phonon we took from memory), and holes, edges of d or f bands and compounds of Pb, Bi or Po weren't tested."}, "notes": ["Spin–orbit coupling is left out. Where an edge is made of the levels of Se, other than s levels, it can change that carrier's mass severalfold, and the other values change with the mass.", "Masses are in electron masses, at the polar phonons' energy from each band edge, and α is the Fröhlich coupling. The model leaves out short-range forces, which can trap a carrier whatever its α.", "Here k is in the reciprocal vectors of the cell that is given.", "The remaining notes are on the crystal's structure and ground state.", "The gap in r²SCAN+rVV10 is typically 20 to 30% too narrow, by our tests."], "caution": "Some of these results are doubtful; see the notes after them.", "values": {"electron_frohlich_coupling": null, "electron_polaron_binding_meV": null, "electron_polaron_mass_m_e": null, "hole_frohlich_coupling": 2.38, "hole_polaron_binding_meV": 52, "hole_polaron_mass_m_e": 1.2, "mean_longitudinal_polar_phonon_meV": 22}, "structure": {"cell": {"a": 4.247, "b": 15.82, "c": 11.094}, "sites": [["Cs", "4c", 0, 0.2571, 0.25], ["Y", "4a", 0, 0, 0], ["Cd", "4c", 0, 0.5431, 0.25], ["Se", "4c", 0, 0.9407, 0.25], ["Se", "8f", 0, 0.379, 0.5444]], "relaxed_in": "r²SCAN+rVV10", "starting_structure": "a measured one from the Crystallography Open Database"}, "ground_state": {"method": "r²SCAN+rVV10", "program": "dft", "energy_above_hull_meV_per_atom": 0, "magnetic_order": "none"}, "notes_on_the_results": {"notes": ["ε∞ is 5.09 and ε₀ is 11.0, and 1/ε∞ − 1/ε₀, as a mean over directions, is 0.104. The longitudinal polar modes that screen most lie between 11 and 28 meV.", "Electrons, at the zone-boundary point k = (0, 1, 0): the conductivity mass is 0.61, and α uses ⟨√m⟩² = 0.74. Summed over the polar modes, α is 2.30, and with a mean phonon of 21 meV the length √(ħ/2mω) is 15.5 Å. The polaron is bound by 50.6 meV, and its mass is 1.1. With the band's anisotropy, the coupling is taken to add to the polaron's mass as α = 2.80 would in a round band. By direction and band, the masses run from about 0.29 to 1.4 or more, so one mass stands for them only roughly. None of these numbers for the electrons counts as a value, since in r²SCAN+rVV10 another valley at Γ, or a flat stretch of the band, lies within 0.05 eV of their edge, and the model leaves that out.", "Holes, at Γ: the conductivity mass is 0.57, and α uses ⟨√m⟩² = 0.78. Summed over the polar modes, α is 2.38, and with a mean phonon of 21 meV the length √(ħ/2mω) is 15.2 Å. The polaron is bound by 51.8 meV, and its mass is 1.2. With the band's anisotropy, the coupling is taken to add to the polaron's mass as α = 3.46 would in a round band. By direction and band, the masses run from about 0.21 to 2.4 or more, so one mass stands for them only roughly."]}, "run_times": {"this_property": ["r²SCAN+rVV10 finite-difference Γ-point phonons with their ground state (12 atoms, 40 k-points): 84 s on 16 vCPUs (Intel Xeon).", "r²SCAN DFPT permittivity and Born charges with their ground state (12 atoms, 40 k-points, further k-points of its own for the field's response): 32 s on 16 vCPUs (AMD EPYC).", "r²SCAN+rVV10 single point with band energies, 2 runs (12 atoms, 24 k-points, bands at 56 k-points): 9 to 14 s each on 16 vCPUs (Intel Xeon).", "r²SCAN+rVV10 single point with band energies, 2 runs (12 atoms, 24 k-points, bands at 4 k-points): 8 to 9 s each on 4 vCPUs (AMD EPYC).", "Together these used 38 vCPU-minutes."]}}